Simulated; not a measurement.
{"formula": "ZrTiRu", "space_group": "Imma", "property": "orbital make-up of the electronic states", "method": {"name": "r²SCAN, with Löwdin's projections of the states", "program": "our DFT code", "known_error": "In our tests on 61 crystals, our DFT code and VASP agreed within 0.05 eV on a centre and 1 point on a share nine times in ten, but another choice of orbitals often changes a share by 10 to 60% of itself, and typically moves a centre by 0.1 eV, or by 0.3 for an early metal's d and 0.7 for a metal's p."}, "notes": ["Our DFT code projects the states on free atoms' orbitals, made orthogonal by Löwdin's method, and our own script averages over energy, so counts and shares are approximate.", "A shell's centre is the mean energy of the middle 80% of its filled states, over all its element's atoms, and its marks are the means around their 10% and 90% points. Its count includes its share of the bonds, so a formally empty shell has one too.", "Energies are from the Fermi level, and states are counted down to −12 eV, or −17 for Zr 4d and Ti 3d. A shell may have gaps between its marks, so its centre is a mean and needn't be a level. Weight in a distant band can pull a mark far out, and the centre too.", "Densities of states are of both spins, and are converged to about 5%, except beside narrow peaks and in dips. Those at the Fermi level are averaged over about 0.1 eV, so beside a steep edge they take in its tail.", "The rest of the states lies in shells that aren't named, such as most elements' outer s, or in no orbital, as between the atoms. Most metals' empty p shells aren't projected on, so their neighbours' counts and shares take in part of that weight."], "values": {"filled_shells": {"Zr 4d": {"electrons_per_atom": 3.0, "centre_eV": -1.72, "lower_mark_eV": -3.6, "upper_mark_eV": -0.3}, "Ti 3d": {"electrons_per_atom": 2.9, "centre_eV": -1.65, "lower_mark_eV": -3.6, "upper_mark_eV": -0.3}, "Ru 4d": {"electrons_per_atom": 7.4, "centre_eV": -2.54, "lower_mark_eV": -3.8, "upper_mark_eV": -1.0}}, "states_at_the_fermi_level_per_eV_per_atom": 1.01, "mean_states_per_eV_per_atom_in_ranges_from_the_fermi_level": {"−1.5 to 0 eV": 1.12, "−0.3 to 0 eV": 0.91, "0 to 0.3 eV": 0.88, "0 to 1.5 eV": 0.96}, "shares_at_the_fermi_level_percent": {"Ti 3d": 32, "Ru 4d": 28, "Zr 4d": 28, "the rest": 11}, "states_at_the_fermi_level_per_eV_per_atom_of_its_element": {"Zr 4d": 0.85, "Ti 3d": 0.97, "Ru 4d": 0.86}}, "structure": {"cell": {"a": 5.483, "b": 5.494, "c": 6.946}, "sites": [["Zr", "4e", 0, 0.25, 0.6362], ["Ti", "4c", 0.25, 0.25, 0.25], ["Ru", "4a", 0, 0, 0]], "relaxed_in": "r²SCAN", "starting_structure": "a calculated one from the Alexandria database"}, "ground_state": {"method": "r²SCAN", "program": "our DFT code", "energy_above_hull_meV_per_atom": 67, "magnetic_order": "none"}, "notes_on_the_results": {"notes": ["Within 1.5 eV of the Fermi level the density of states, per eV and atom and averaged over about 0.1 eV, is highest (1.66) at +1.25 eV. Within 1.5 eV of the Fermi level it is lowest (0.60) at +0.75 eV."]}, "run_times": {"this_property": ["Our DFT code, r²SCAN single point with density of states (6 atoms, 9×9×9 k-mesh, 17×17×17 k-mesh for the density of states): 23 s on 16 vCPUs (AMD EPYC)."]}}